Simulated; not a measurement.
{"formula": "BaCoGa6", "space_group": "P4/mmm", "property": "relaxed structure and formation energy", "method": {"name": "r²SCAN", "program": "dft", "known_error": "On magnetic metals in our tests, it missed measured formation enthalpies by 0.08 eV per atom and volumes by 2% on average. Its competing phases and elements may have used any of our builds. Put on one zero, their energies agreed within 0.13 meV per atom in nine of ten, but about one magnetic run in fifty ended in another state."}, "notes": ["A learned potential took the relaxation's first steps, and DFT finished it. No distortion of lower symmetry was looked for, except any that an order of spins or orbitals brings, so the crystal may be unstable against one.", "The hull is built from a list of measured and predicted phases of these elements, in the same method. Most of those were relaxed by a learned potential and then loosely by DFT, which in a few left the potential's cell as it was.", "In our tests the cohesive energies of 22 transition metals missed by 0.4 eV per atom on average, and a compound carries its elements' errors in proportion.", "The states at the Fermi level are averaged over about 0.1 eV.", "A label such as Ga1 counts that element's sites, in the structure's order.", "The formation energy is relative to bcc Ba, ferromagnetic fcc Co (lower in r²SCAN than its usual form) and α-Ga.", "Our list of phases has no other structure of this formula, so none was compared.", "r²SCAN puts the magnetic metals Cr, Fe and Co too low in energy beside many of their compounds, so one that has been made can seem unstable, most of all where that element is among its competing phases. In our tests, the formation energies of CoSb, Co₂P, Zr₂Co, HfCo₂, FeGe, FeSi and Cr₃Si lay about 0.1 to 0.2 eV per atom above measured ones, but those of Pt's alloys with Cr or Fe (CrPt₃, FePt, FePt₃ and Fe₃Pt) lay about as far below."], "caution": "Some of these results are doubtful; see the notes after them.", "structure": {"cell": {"a": 4.392, "c": 8.056}, "sites": [["Ba", "1a", 0, 0, 0], ["Co", "1b", 0, 0, 0.5], ["Ga", "2h", 0.5, 0.5, 0.1591], ["Ga", "4i", 0, 0.5, 0.3401]], "relaxed_in": "r²SCAN", "before_relaxation": {"source": "a calculated one from the Alexandria database", "space_group": "P4/mmm", "cell": {"a": 4.359, "c": 8.3}, "sites": [["Ba", "1a", 0, 0, 0], ["Co", "1b", 0, 0, 0.5], ["Ga", "2h", 0.5, 0.5, 0.1562], ["Ga", "4i", 0, 0.5, 0.3439]]}}, "values": {"formation_energy_eV_per_atom": -0.318, "energy_above_hull_meV_per_atom": 77, "cohesive_energy_eV_per_atom": 3.29, "band_gap_eV": 0.0, "states_at_fermi_level_per_eV_per_atom": 0.32, "unenhanced_sommerfeld_coefficient_mJ_per_K2_per_mol_of_atoms": 0.75, "density_g_per_cm3": 6.57, "volume_Å3_per_atom": 19.42, "magnetic_order": "antiferromagnetic", "kind_of_order_is_decided_in_this_method": true, "net_moment_μB_per_formula_unit": 0.0, "dimensions_of_bonding": 3, "is_polar": false, "nearest_neighbours_Å": {"Co–Ga": 2.55, "Ga–Ga": 2.56, "Ba–Ga": 3.36}, "neighbours": {"Ba": "16 Ga (8 at 3.36 and 8 at 3.51 Å)", "Co": "8 Ga at 2.55 Å [cube]", "Ga1": "5 Ga (1 at 2.56 and 4 at 2.64 Å) and 4 Ba at 3.36 Å", "Ga2": "2 Co at 2.55 Å, 7 Ga (1 at 2.58, 2 at 2.64 and 4 at 3.11 Å) and 2 Ba at 3.51 Å"}, "lowest_mixture_of_other_formulas": [{"formula": "BaCo2Ga9", "space_group": "P6/mmm", "share_of_atoms": 0.5, "formation_energy_eV_per_atom": -0.335, "structure_is_from": "Alexandria"}, {"formula": "BaGa4", "space_group": "I4/mmm", "share_of_atoms": 0.417, "formation_energy_eV_per_atom": -0.509, "structure_is_from": "the Materials Project"}, {"formula": "CoGa", "space_group": "Pm-3m", "share_of_atoms": 0.083, "formation_energy_eV_per_atom": -0.189, "structure_is_from": "the Materials Project"}], "energy_above_that_mixture_meV_per_atom": 77}, "notes_on_the_results": {"notes": ["Only some starts reach its moments, and DFT often gives such a metal moments that the real one lacks, so this one's may not be real."]}, "run_times": {"relaxation_and_ground_state": ["The learned potential PET-OMat, first guess at the structure, which DFT may not use (8 atoms): 8 s on 4 vCPUs (AMD EPYC).", "r²SCAN single point, 16 runs: from 5 s (8 atoms, 192 k-points, light settings) to 32 s (8 atoms, 576 k-points, spin-polarised) on 4 vCPUs, summing to 3.5 min.", "r²SCAN single point, 5 runs (spin-polarised): from 9 s (16 atoms, 96 k-points, light settings) to 18 s (32 atoms, 64 k-points, light settings) on 16 vCPUs, summing to 65 s.", "r²SCAN relaxation (8 atoms, 216 k-points, 6 steps): 13 s on 4 vCPUs (AMD EPYC).", "r²SCAN relaxation, 6 runs: from 8 s (8 atoms, 576 k-points, 4 steps) to 36 s (32 atoms, 72 k-points, spin-polarised, 6 steps) on 16 vCPUs (AMD EPYC), summing to 99 s.", "r²SCAN single point with band energies (16 atoms, 294 k-points, bands at 93 k-points, spin-polarised): 24 s on 16 vCPUs (AMD EPYC).", "Together these used 66 vCPU-minutes."]}}